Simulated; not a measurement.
{"material": "amorphous Ge₁₃Sb₆Te₈₁", "family": "selector and phase-change alloys", "design": {"base": "Te", "second": "Sb", "second_percent": 6, "third": "Ge", "third_percent": 13, "fourth": null, "fourth_percent": 0}, "nominal_atomic_percent": {"Ge": 13.0, "Sb": 6.0, "Te": 81.0}, "method": "One cell of this glass, which learned potentials quenched from the melt and DFT then relaxed. One cell's values scatter about the glass's. The melts were cooled under a load, which was chosen to bring six trial glasses near their measured densities. So fast a quench leaves more disorder than a real glass has, and the composition may really crystallise or unmix. VASP then calculated the cells in r²SCAN+rVV10 at one k-point, without spin. A cell counts as relaxed if no force is over 0.15 eV/Å. A learned potential proposes how the ions follow a strain or a field, and directions in which it slides are pinned. That can leave one cell's modulus a fifth too high. The moduli are Voigt's averages, an upper bound. Neighbours are counted within 0.4 Å of the sum of their covalent radii but not across four-membered rings, and their means are over the atoms. The mean bond length averages each kind of bond's median. The formation energy is from the elements' crystals and molecules, whose runs had their own cutoff and k-meshes, with no correction. The electrons' responses are plain r²SCAN's. The spectrum is of independent electrons on a finer mesh, with the empty bands raised by HSE06's shift. Tauc's line is fitted where α is 100,000 to 400,000 per cm. The index is at 1550 nm, from that spectrum alone. The index leaves out the defects' absorption, below the Tauc gap or under 0.25 eV in r²SCAN. A nearly gapless cell's index can be a fifth from the others'.", "check_against_measurements": {"summary": "Against measurements on chalcogenide films and glasses, this method's mean error, and its root-mean-square error in a change, were: density 3% low and 4% (32 cases, and 1 with no value); Young's modulus 14% low and 20% (32 cases); index 7% high and 11% (18 cases); dielectric constant κ 4% high and 24% (8 cases, and 2 with no value); Tauc gap 22% low and 29% (27 cases). Over amorphous materials of all sorts, they were 1% high and 2% for 50 bond lengths, and 1% high and 13% for 53 coordination numbers. Between like materials the Tauc gap did no better than predicting no change. There were too few cases to judge dielectric constant κ. No formation energy or thermal conductivity was compared.", "properties": {"density": {"bar": "met", "least_change_taken_as_resolved": "10%"}, "Young's modulus": {"bar": "missed, with an error in a change of 20%, against a bar of 13% and 44% for predicting no change", "least_change_taken_as_resolved": "22%"}, "refractive index": {"bar": "missed, with an error in a change of 11%, against a bar of 3.5% and 22% for predicting no change", "least_change_taken_as_resolved": "13%"}, "mean bond length": {"bar": "missed, with an error in a change of 2.7% among films, against a bar of 2% and 22% for predicting no change", "least_change_taken_as_resolved": "4%"}, "mean coordination number": {"bar": "missed, with an error in a change of 13% (15% among films), against a bar of 10% and 69% for predicting no change", "least_change_taken_as_resolved": "17%"}}, "failed": {"Tauc gap, between like materials": "an error in a change of 29%, against a bar of 9% and 24% for predicting no change"}}, "atoms_in_the_cell": {"Ge": 13, "Sb": 6, "Te": 81}, "density_g_per_cm3": 5.581, "youngs_modulus_gpa": 20.963, "mean_coordination": 2.42, "mean_bond_length_angstrom": 2.769, "formation_energy_ev_per_atom": 0.085, "refractive_index": 4.378, "tauc_gap_ev": 0.576, "bulk_modulus_gpa": 16.084, "shear_modulus_gpa": 8.171, "hse06_gap_between_levels_at_gamma_ev": 0.378, "failures": ["It gave no response to a field. Its gap in r²SCAN is under 0.25 eV, which is too narrow for a finite field."], "structure_from_the_learned_potential": {"cubic_cell_side_angstrom": 15.105, "positions_angstrom": {"Ge": [[1.456, 5.129, 6.211], [7.393, 4.698, 4.28], [12.337, 11.922, 2.472], [2.062, 2.064, 9.032], [2.304, 13.712, 6.477], [13.44, 8.263, 1.959], [10.575, 6.596, 0.298], [8.014, 7.572, 8.406], [8.43, 3.382, 6.13], [12.445, 11.842, 13.496], [13.563, 4.607, 2.243], [10.912, 2.985, 0.514], [2.557, 9.326, 1.998]], "Sb": [[5.066, 2.154, 6.332], [9.033, 13.522, 2.651], [5.773, 13.203, 5.568], [7.064, 5.857, 15.013], [0.239, 8.804, 8.057], [13.804, 0.2, 9.201]], "Te": [[2.993, 4.41, 8.286], [4.102, 0.281, 8.896], [3.428, 0.009, 0.707], [0.718, 5.158, 12.858], [8.57, 8.079, 0.925], [9.357, 12.737, 6.989], [5.3, 3.487, 13.741], [8.847, 5.859, 10.171], [4.832, 4.358, 4.529], [15.019, 5.362, 10.004], [1.516, 13.655, 14.409], [13.048, 14.378, 2.229], [11.979, 8.486, 10.433], [4.946, 0.585, 12.914], [8.565, 0.927, 13.338], [3.634, 11.279, 5.47], [7.881, 14.408, 8.678], [13.415, 3.68, 14.91], [12.405, 2.564, 11.504], [5.665, 7.507, 7.122], [0.717, 11.724, 8.555], [10.842, 1.875, 3.498], [12.629, 7.919, 14.609], [3.813, 15.047, 4.495], [3.725, 11.019, 8.599], [12.017, 15.038, 5.129], [0.469, 1.14, 7.173], [4.593, 13.124, 11.494], [10.241, 11.498, 1.006], [11.78, 11.034, 4.856], [5.084, 3.038, 1.368], [9.728, 7.17, 6.428], [1.968, 2.377, 0.969], [11.073, 5.397, 2.643], [10.895, 0.33, 14.712], [8.026, 9.918, 9.506], [10.598, 11.765, 11.469], [9.061, 9.721, 12.645], [6.785, 3.75, 8.07], [0.816, 9.243, 5.302], [14.636, 11.404, 11.925], [3.252, 11.893, 2.613], [7.606, 11.945, 14.264], [2.764, 7.258, 5.282], [11.529, 8.401, 3.757], [12.902, 14.479, 12.856], [12.397, 5.408, 10.915], [5.132, 9.126, 1.271], [4.037, 8.34, 9.216], [14.719, 8.673, 11.418], [10.889, 3.757, 6.885], [6.22, 5.771, 11.053], [6.976, 11.764, 3.439], [1.151, 1.939, 11.525], [7.211, 14.508, 0.715], [0.78, 13.533, 2.719], [5.856, 1.758, 10.477], [3.219, 6.253, 12.893], [0.842, 14.334, 10.908], [13.04, 12.804, 8.276], [6.271, 7.763, 12.956], [14.257, 5.922, 7.021], [12.54, 9.176, 7.816], [13.867, 2.719, 4.001], [14.979, 0.94, 14.615], [9.804, 2.032, 10.92], [11.108, 1.099, 7.591], [0.168, 6.504, 2.571], [1.265, 9.808, 14.732], [0.047, 12.886, 5.306], [7.902, 3.566, 1.98], [7.544, 1.087, 5.275], [7.784, 7.263, 4.448], [14.553, 10.595, 1.986], [7.717, 13.012, 11.039], [4.81, 6.403, 1.666], [7.527, 10.672, 6.806], [9.839, 4.785, 13.7], [1.546, 3.422, 4.199], [2.601, 8.95, 12.37], [4.948, 11.477, 13.739]]}}, "structure_relaxed_by_dft": {"cubic_cell_side_angstrom": 15.288, "positions_angstrom": {"Ge": [[1.271, 5.32, 6.413], [7.425, 4.715, 4.316], [12.429, 12.051, 2.496], [1.935, 2.132, 9.112], [2.109, 13.804, 6.654], [13.547, 8.354, 1.757], [10.728, 6.663, 0.023], [8.311, 7.585, 8.337], [8.384, 3.385, 6.209], [12.963, 12.168, 13.895], [13.654, 4.673, 2.208], [11.001, 2.448, 0.642], [2.617, 9.68, 1.866]], "Sb": [[4.895, 2.34, 6.376], [8.933, 13.86, 2.917], [5.729, 13.285, 6.013], [7.095, 6.138, 14.892], [0.065, 9.069, 8.04], [13.728, 0.239, 9.217]], "Te": [[2.938, 4.445, 8.311], [3.942, 0.362, 8.974], [3.495, 0.105, 1.024], [0.789, 5.039, 13.167], [8.736, 8.231, 0.63], [9.543, 13.129, 7.321], [5.616, 3.351, 13.884], [8.761, 5.738, 10.13], [4.833, 4.509, 4.463], [15.083, 5.604, 10.371], [1.797, 13.95, 14.627], [13.272, 14.454, 2.007], [12.067, 8.683, 10.617], [4.706, 0.636, 13.027], [8.875, 1.024, 13.556], [3.604, 11.324, 6.019], [7.841, 14.708, 8.87], [13.49, 3.466, 15.149], [12.595, 2.648, 11.485], [5.969, 7.824, 7.11], [0.504, 11.931, 8.789], [10.818, 1.857, 3.381], [12.869, 7.857, 14.554], [3.84, 15.044, 4.736], [3.714, 11.118, 8.853], [12.279, 15.254, 4.832], [0.324, 1.142, 7.277], [5.088, 13.203, 11.639], [10.098, 11.661, 1.398], [12.25, 10.962, 4.871], [5.285, 3.219, 1.348], [9.98, 7.082, 6.361], [2.061, 2.474, 1.026], [11.146, 5.561, 2.415], [11.106, 15.178, 14.972], [8.758, 9.827, 9.531], [11.101, 12.059, 11.885], [9.655, 10.128, 13.301], [6.69, 3.845, 8.103], [0.439, 9.22, 5.237], [15.261, 11.311, 12.644], [3.382, 12.085, 2.694], [7.788, 12.105, 14.543], [2.577, 7.507, 5.619], [11.651, 8.494, 3.582], [13.389, 14.768, 12.976], [12.158, 5.47, 11.662], [5.201, 9.48, 1.291], [4.707, 8.519, 9.501], [14.76, 8.374, 11.256], [10.854, 3.745, 6.946], [6.08, 5.819, 10.981], [7.036, 11.949, 3.888], [1.031, 2.088, 11.639], [7.267, 14.742, 0.848], [0.987, 13.662, 2.634], [5.704, 1.725, 10.618], [3.308, 6.115, 13.045], [0.56, 14.605, 11.092], [13.135, 12.855, 8.378], [6.47, 7.884, 12.74], [14.262, 5.95, 7.386], [12.522, 9.479, 7.972], [14.018, 2.907, 4.096], [0.008, 0.996, 14.874], [10.026, 1.774, 11.06], [11.218, 0.996, 7.343], [0.118, 6.605, 2.351], [1.157, 9.594, 14.623], [15.273, 13.139, 5.153], [8.023, 3.745, 1.929], [7.4, 1.119, 5.389], [7.993, 7.264, 4.427], [14.582, 10.739, 1.658], [7.873, 13.309, 11.291], [5.056, 6.706, 1.536], [8.001, 10.866, 6.986], [9.943, 4.98, 13.485], [1.4, 3.663, 4.357], [2.624, 8.73, 12.318], [5.208, 11.321, 13.832]]}}, "run_times": ["melt and quench on a learned NEP in LAMMPS, and an anneal on PET-MAD-S 1.6, 6 runs (100 atoms): 604 to 1,083 s each on 4 vCPUs (AMD EPYC, Intel Xeon).", "r²SCAN+rVV10 relaxation in VASP, 6 runs (100 atoms): 1,095 to 2,800 s each on 16 vCPUs (AMD EPYC, Intel Xeon).", "r²SCAN response to a field in VASP (100 atoms): 2,198 s on 16 vCPUs (Intel Xeon).", "r²SCAN+rVV10 force constants in VASP (100 atoms): 685 s on 16 vCPUs (Intel Xeon).", "r²SCAN+rVV10 elastic constants in VASP, 6 runs (100 atoms): 974 to 2,271 s each on 16 vCPUs (AMD EPYC, Intel Xeon).", "HSE06 levels in VASP, 4 runs (100 atoms): 152 to 308 s each on 16 vCPUs (AMD EPYC, Intel Xeon).", "r²SCAN optical spectrum in VASP, 4 runs (100 atoms): 491 to 1,031 s each on 16 vCPUs (AMD EPYC, Intel Xeon).", "r²SCAN response to a field in VASP, with no result, 3 runs: 108 to 139 s each on 16 vCPUs (AMD EPYC)."]}